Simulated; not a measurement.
{"formula": "ScNiP", "space_group": "P2_1/m", "property": "electric field gradients and quadrupole couplings", "method": {"name": "r²SCAN", "program": "our DFT code", "known_error": "In our tests on 74 crystals, 83 quadrupole couplings of various elements lay typically 10% from the measured ones, and within 25% four times in five, though small ones can be far off."}, "notes": ["The gradients are for atoms at rest. Vzz is the tensor's principal value of largest size. A coupling is the size of eQVzz/h, for the isotope's tabulated quadrupole moment Q (Stone, IAEA, INDC(NDS)-0833, 2021). A site's number counts its element's sites in the structure's order."], "caution": "Some of these results are doubtful; see the notes after them.", "structure": {"cell": {"a": 6.235, "b": 3.739, "c": 10.663, "beta": 89.98}, "sites": [["Sc", "2e", 0.0187, 0.25, 0.1236], ["Sc", "2e", 0.1588, 0.25, 0.4226], ["Sc", "2e", 0.519, 0.25, 0.2051], ["Ni", "2e", 0.1444, 0.25, 0.7062], ["Ni", "2e", 0.5061, 0.25, 0.5888], ["Ni", "2e", 0.6435, 0.25, 0.9591], ["P", "2e", 0.2682, 0.25, 0.9232], ["P", "2e", 0.7331, 0.25, 0.4112], ["P", "2e", 0.7711, 0.25, 0.7491]], "relaxed_in": "r²SCAN", "starting_structure": "a calculated one from the Alexandria database"}, "values": {"sites": {"Sc1": {"Vzz_1e21_V_per_m2": 0.54, "asymmetry": 0.21, "Vzz_axis": "towards a neighbouring P", "isotope": "45Sc", "quadrupole_coupling_size_MHz": 2.85, "highest_NQR_line_MHz": 0.608}, "Sc2": {"Vzz_1e21_V_per_m2": 0.16, "asymmetry": 0.8, "Vzz_axis": "along b", "isotope": "45Sc", "quadrupole_coupling_size_MHz": 0.857, "highest_NQR_line_MHz": 0.171}, "Sc3": {"Vzz_1e21_V_per_m2": -0.92, "asymmetry": 0.24, "Vzz_axis": "along c", "isotope": "45Sc", "quadrupole_coupling_size_MHz": 4.9, "highest_NQR_line_MHz": 1.04}, "Ni1": {"Vzz_1e21_V_per_m2": -0.78, "asymmetry": 0.97, "isotope": "61Ni", "quadrupole_coupling_size_MHz": 3.05, "highest_NQR_line_MHz": 1.75}, "Ni2": {"Vzz_1e21_V_per_m2": -1.12, "asymmetry": 0.92, "isotope": "61Ni", "quadrupole_coupling_size_MHz": 4.4, "highest_NQR_line_MHz": 2.49}, "Ni3": {"Vzz_1e21_V_per_m2": 1.76, "asymmetry": 0.95, "isotope": "61Ni", "quadrupole_coupling_size_MHz": 6.88, "highest_NQR_line_MHz": 3.92}, "P1": {"Vzz_1e21_V_per_m2": 3.67, "asymmetry": 0.43}, "P2": {"Vzz_1e21_V_per_m2": -3.99, "asymmetry": 0.71}, "P3": {"Vzz_1e21_V_per_m2": -3.59, "asymmetry": 0.19}}}, "ground_state": {"method": "r²SCAN", "program": "our DFT code", "energy_above_hull_meV_per_atom": 10, "magnetic_order": "none"}, "notes_on_the_results": {"notes": ["The gradient at Ni1, Ni2 and Ni3 is less sure than the known error says. In our repeats of gradients over 0.3 × 10²¹ V/m² that passed our other checks, our DFT code's and VASP's sizes differed by over a quarter at 17 of 48 sites of Ni and 12 of 44 of Ir, against 4% of all others.", "At Ni1, Ni2, Ni3, P1, P2 and P3, a coarser mesh of k-points may change the gradient by up to a quarter, or by 0.04 × 10²¹ V/m² where it is small.", "Where the asymmetry is near 1, Vzz's sign and axis say little.", "The remaining notes are on the crystal's structure and ground state.", "The crystal lies 10 meV per atom above another structure of this formula, one from the Materials Project in space group Pnma."]}, "run_times": {"this_property": ["Our DFT code, r²SCAN single point with electric field gradients, 2 runs (18 atoms): 26 s (336 k-points) and 67 s (720 k-points) on 16 vCPUs (Intel Xeon)."]}}